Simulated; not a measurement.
{"formula": "Nb5Mo4Ru", "space_group": "P4/mmm", "property": "optical response and colour of a metal", "method": {"name": "r²SCAN", "program": "dft", "known_error": "In our tests on 21 metals, its reflectance near 633 nm missed the measured one by 4 percentage points in the median, but by 19 to 28 in copper, TiN and AuAl₂, and in an earlier test by 38 in VN."}, "notes": ["The spectrum is that of independent particles, without local fields or spin–orbit coupling. The free electrons' damping isn't calculated, but taken as 0.1 eV. The transitions between bands are smeared by 0.1 eV, and their lifetimes, which would smooth peaks and dips, are left out.", "A reflectance is a flat surface's at normal incidence, and the colour is that of its mirror reflection in daylight. They and ε are means over polarisations. The film is free-standing and has that mean ε, and the sunlight is AM1.5G. The sphere is far smaller than the wavelength, and a value for a range is a mean over photon energy.", "The lowest plasmon is taken as the first energy at which ε₁ rises through zero with an ε₂ under 2, or under 5 if that zero is sharp. The strongest peak of energy loss can lie far higher. Over 8 eV ε₁ often grazes zero, so the plasmon can be many eV wide, and another zero could have counted. Its energy hasn't been tested against measurement."], "structure": {"cell": {"a": 3.208, "c": 16.068}, "sites": [["Nb", "1a", 0, 0, 0], ["Nb", "2g", 0, 0, 0.2017], ["Nb", "2g", 0, 0, 0.4002], ["Mo", "2h", 0.5, 0.5, 0.1001], ["Mo", "2h", 0.5, 0.5, 0.3021], ["Ru", "1d", 0.5, 0.5, 0.5]], "relaxed_in": "r²SCAN", "starting_structure": "a calculated one from the Alexandria database"}, "values": {"unscreened_plasma_energy_of_free_electrons_eV": 5.91, "least_unscreened_plasma_energy_over_polarisations_eV": 4.8, "polarisation_of_plasmon_and_onset": "across c", "lowest_plasmon_eV": 11.11, "interband_onset_eV": null, "reflectance_percent": {"450 nm": 56, "550 nm": 58, "633 nm": 63, "650 nm": 64}, "permittivity_at_633_nm": {"ε1": -6.8, "ε2": 27}, "interband_ε2": {"0.5 eV": 144, "0.75 eV": 49, "1 eV": 48, "1.25 eV": 42, "1.5 eV": 34, "2 eV": 26, "3 eV": 21, "5 eV": 20}, "plasmonic_quality_−ε1/ε2_at_633_nm": 0.25, "colour_CIELAB": {"L*": 81, "a*": 2, "b*": 3, "C*": 3}, "sunlight_absorbed_by_an_opaque_piece_percent": 33, "daylight_through_a_10_nm_film_percent": 17, "width_of_hyperbolic_range_eV": 0.0, "absorption_of_a_small_sphere_in_water_um2_per_um3": {"400 to 700 nm": 11, "700 to 1350 nm": 3.5}, "mean_interband_ε2_from_800_to_2500_nm": 53}, "ground_state": {"method": "r²SCAN", "program": "dft", "energy_above_hull_meV_per_atom": 18, "magnetic_order": "none"}, "notes_on_the_results": {"notes": ["The free electrons' plasma energy is 5.91 eV (6.4 across c and 4.8 along c). The plasmon is given for light polarised across c, where the crystal conducts best. That polarisation's ε₁ first rises through zero at 3.06 eV, but with an ε₂ of 21 that is too damped to count as a plasmon. The lowest zero that is sharp, or has little loss, is the plasmon at 11.11 eV.", "For light polarised across c, the ε₂ of the transitions between bands is already over 1 at 0.3 eV, the lowest energy that is looked at, so no onset is given. A clear window, in which it stays under 1 just above the plasmon, is looked for only where the plasmon lies under 5 eV.", "The absorption of a small sphere of it in water has no strong, clear peak between 0.5 and 5 eV, but rises to 25 μm² per μm³ by 5 eV. The sphere's plasmon needs ε₁ near −3.5 and a small ε₂.", "From 2.74 eV to 3.06 eV, ε₁ is negative for one polarisation and positive for another, and that is the widest of several such stretches. But to count as hyperbolic it has to be larger in size than ε₂ in both, and no such range is 0.05 eV wide. Within that stretch it comes nearest at 2.81 eV, where ε is −0.89 + 22i across c and 0.90 + 21i along c."]}, "run_times": {"this_property": ["r²SCAN single point with independent-particle optics (10 atoms, 392 k-points, 170 bands, k·p interpolation between the k-points): 1.9 min on 4 vCPUs (AMD EPYC)."]}}